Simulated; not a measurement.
{"formula": "La15In4Al", "space_group": "P4/mmm", "property": "orbital make-up of the electronic states", "method": {"name": "r²SCAN, with Löwdin's projections of the states", "program": "our DFT code", "known_error": "In our tests on 61 crystals, our DFT code and VASP agreed within 0.05 eV on a centre and 1 point on a share nine times in ten, but another choice of orbitals often changes a share by 10 to 60% of itself, and typically moves a centre by 0.1 eV, or by 0.3 for an early metal's d and 0.7 for a metal's p."}, "notes": ["Our DFT code projects the states on free atoms' orbitals, made orthogonal by Löwdin's method, and our own script averages over energy, so counts and shares are approximate.", "A shell's centre is the mean energy of the middle 80% of its filled states, over all its element's atoms, and its marks are the means around their 10% and 90% points. Its count includes its share of the bonds, so a formally empty shell has one too.", "Energies are from the Fermi level, and states are counted down to −12 eV, or −17 for La 5d, In 5s, In 5p and Al 3p. A shell may have gaps between its marks, so its centre is a mean and needn't be a level. Weight in a distant band can pull a mark far out, and the centre too.", "Densities of states are of both spins, and are converged to about 5%, except beside narrow peaks and in dips. Those at the Fermi level are averaged over about 0.1 eV, so beside a steep edge they take in its tail.", "The rest of the states lies in shells that aren't named, such as most elements' outer s, or in no orbital, as between the atoms. Most metals' empty p shells aren't projected on, so their neighbours' counts and shares take in part of that weight.", "The d shell of La is wide enough to take in part of the neighbours' states, so its weight in the filled states and at the Fermi level can be too high.", "The f shell of La is empty in the free atom, so its count is mixed in from other states, and its weight in the filled states and at the Fermi level depends much on the projection.", "These states are calculated without spin–orbit coupling, which would split In 5p."], "caution": "The crystal's structure or ground state is in some doubt; see the notes after the results.", "values": {"filled_shells": {"La 5d": {"electrons_per_atom": 2.3, "centre_eV": -1.05, "lower_mark_eV": -3.3, "upper_mark_eV": -0.2}, "La 4f": {"electrons_per_atom": 0.1, "centre_eV": -0.74, "lower_mark_eV": -2.1, "upper_mark_eV": -0.1}, "In 5s": {"electrons_per_atom": 1.2, "centre_eV": -5.17, "lower_mark_eV": -5.5, "upper_mark_eV": -4.5}, "In 5p": {"electrons_per_atom": 2.1, "centre_eV": -1.2, "lower_mark_eV": -2.0, "upper_mark_eV": -0.4}, "Al 3p": {"electrons_per_atom": 2.1, "centre_eV": -1.18, "lower_mark_eV": -2.0, "upper_mark_eV": -0.4}}, "states_at_the_fermi_level_per_eV_per_atom": 1.27, "mean_states_per_eV_per_atom_in_ranges_from_the_fermi_level": {"−1.5 to 0 eV": 1.28, "−0.3 to 0 eV": 1.1, "0 to 0.3 eV": 1.27, "0 to 1.5 eV": 1.4}, "shares_at_the_fermi_level_percent": {"La 5d": 73, "In 5p": 10, "La 4f": 8, "Al 3p": 3, "the rest": 6}, "states_at_the_fermi_level_per_eV_per_atom_of_its_element": {"La 5d": 1.24, "La 4f": 0.13, "In 5s": 0.008, "In 5p": 0.64, "Al 3p": 0.67}}, "structure": {"cell": {"a": 5.059, "c": 25.304}, "sites": [["La", "1a", 0, 0, 0], ["La", "2e", 0, 0.5, 0.5], ["La", "2g", 0, 0, 0.1973], ["La", "2g", 0, 0, 0.3994], ["La", "4i", 0, 0.5, 0.0967], ["La", "4i", 0, 0.5, 0.2987], ["In", "2h", 0.5, 0.5, 0.1983], ["In", "2h", 0.5, 0.5, 0.3993], ["Al", "1c", 0.5, 0.5, 0]], "relaxed_in": "r²SCAN", "starting_structure": "a calculated one from the Alexandria database"}, "ground_state": {"method": "r²SCAN", "program": "our DFT code", "energy_above_hull_meV_per_atom": 13, "magnetic_order": "ferromagnetic", "kind_of_order_is_decided_in_this_method": false}, "notes_on_the_results": {"notes": ["Within 1.5 eV of the Fermi level the density of states, per eV and atom and averaged over about 0.1 eV, is highest (2.10) at +1.15 eV. Within 1.5 eV of the Fermi level it is lowest (0.90) at −0.30 eV.", "The remaining notes are on the crystal's structure and ground state.", "The magnetic order is undecided, since the lowest states are too close to rank with confidence. DFT often gives a metal weak moments that the real one lacks, so this one's may not be real."]}, "run_times": {"this_property": ["Our DFT code, r²SCAN single point with density of states, 2 runs (20 atoms, 507-point k-mesh for the density of states, spin-polarised): 3.8 min (147 k-points) and 4.8 min (363 k-points) on 16 vCPUs (AMD EPYC)."]}}